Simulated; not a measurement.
{"formula": "YNi2GeP", "space_group": "I4mm", "property": "electric field gradients and quadrupole couplings", "method": {"name": "r²SCAN", "program": "our DFT code", "known_error": "In our tests on 74 crystals, 83 quadrupole couplings of various elements lay typically 10% from the measured ones, and within 25% four times in five, though small ones can be far off."}, "notes": ["The gradients are for atoms at rest. Vzz is the tensor's principal value of largest size. A coupling is the size of eQVzz/h, for the isotope's tabulated quadrupole moment Q (Stone, IAEA, INDC(NDS)-0833, 2021).", "The gradient at Ni is less sure than the known error says. In our repeats of gradients over 0.3 × 10²¹ V/m² that passed our other checks, our DFT code's and VASP's sizes differed by over a quarter at 17 of 48 sites of Ni and 12 of 44 of Ir, against 4% of all others."], "caution": "Some of these results are doubtful; see the notes after them.", "structure": {"cell": {"a": 3.931, "c": 9.623}, "sites": [["Y", "2a", 0, 0, 0], ["Ni", "4b", 0, 0.5, 0.2409], ["Ge", "2a", 0, 0, 0.3738], ["P", "2a", 0, 0, 0.6272]], "relaxed_in": "r²SCAN", "starting_structure": "a calculated one from the Open Quantum Materials Database"}, "values": {"sites": {"Y": {"Vzz_1e21_V_per_m2": -1.17, "asymmetry": 0.0}, "Ni": {"Vzz_1e21_V_per_m2": 0.96, "asymmetry": 0.39, "isotope": "61Ni", "quadrupole_coupling_size_MHz": 3.76, "highest_NQR_line_MHz": 1.93}, "Ge": {"Vzz_1e21_V_per_m2": 8.36, "asymmetry": 0.0, "Vzz_axis": "along c (towards a neighbouring P)", "isotope": "73Ge", "quadrupole_coupling_size_MHz": 39.6, "highest_NQR_line_MHz": 6.61}, "P": {"Vzz_1e21_V_per_m2": 4.31, "asymmetry": 0.0}}}, "ground_state": {"method": "r²SCAN", "program": "our DFT code", "energy_above_hull_meV_per_atom": 4, "magnetic_order": "none"}, "notes_on_the_results": {"notes": ["By Löwdin's projections, Ge's p orbital along the axis of Vzz holds 0.93 electrons, and the two across it 1.13 each on average. These counts move charge from anions to cations, so they compare only between sites with like neighbours, and to about 0.03 electron. In our tests such counts followed large changes of a gradient, but not always those of about 10%.", "At Y, Ni and P, a coarser mesh of k-points may change the gradient by up to a quarter, or by 0.04 × 10²¹ V/m² where it is small."]}, "run_times": {"this_property": ["Our DFT code, r²SCAN single point with electric field gradients, 2 runs (5 atoms): 27 s (3,087 k-points) and 45 s (5,400 k-points) on 4 vCPUs (AMD EPYC).", "Our DFT code, r²SCAN single point (5 atoms, 1,125 k-points): 15 s on 4 vCPUs (AMD EPYC).", "Together these used 5.8 vCPU-minutes."]}}